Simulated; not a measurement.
{"what": "Modifying a surface, as before an etch: O replaced by S, on bare monoclinic ZrO₂(-111)", "coverage": "1 exchange in the cell, which is 0.8 per nm², or 1/3 for each (1×1) cell of the unreconstructed face", "series": "The coverage changes, through 1, 2, 4, 7, 9 and 14 in the cell.", "method": "Plane-wave PAW DFT in our DFT code, with a smooth cutoff centred on 570 eV, a Γ-centred 2×2 mesh, a dipole correction, and Gaussian smearing of 0.02 eV, extrapolated to zero. Slabs and gases were relaxed in r²SCAN+rVV10. RPBE, rev-vdW-DF2 and HSE06 are single points on the r²SCAN+rVV10 structures and lattice, and of those only rev-vdW-DF2 has dispersion. The cell keeps the untreated lattice, so a modified layer can be strained. Energies have no zero-point, thermal or spin–orbit terms, and none is a barrier. Each slab's energy had a search for lower electronic states, spin-polarised ones included (a lighter one in HSE06). Each gas is the lowest of a few shapes, in each functional's own lowest spin, which needn't be the measured ground state.", "starting_surface": "Zr₃₆O₇₂, over 133.1 Å². The slab was cut from the bulk crystal, with 3 trilayers, of which the lowest is held. Its back is bare and relaxed.", "search": "Basin hopping with short anneals, on the learned potentials PET-MAD-XS and PET-MAD-S (1.6), which have no spin, tried 6,349 structures, with the added atoms on the surface, in its bonds and beneath it. The lowest structures on like materials were also tried here, first on a learned potential. The surface's own atoms could move, but none was added or lost beyond the exchange, which fixes only the net composition. A structure didn't count if a molecule had come off, if two like added atoms had bonded, if one lay among the held atoms, or if it stood over 6 Å above the starting top. DFT calculated 4 of them and relaxed 2, with PET-MAD-S choosing the optimiser's steps. The lowest in this cell needn't be the real surface's form, nor one that it can reach.", "known_errors": "This surface's values haven't been checked against measurements. On elemental metals, r²SCAN+rVV10 overbound 14 measured adatoms by a mean 12% of their bonds (0.41 eV), and RPBE erred by 5%. Against nine measured enthalpies of reactions among main-group gases, the bare electronic energies were off by a mean 2% (0.16 eV) in r²SCAN+rVV10, 8% in RPBE, 5% in rev-vdW-DF2 and 2% in HSE06. Against four of tungsten's fluorides, which also lack spin–orbit coupling, r²SCAN+rVV10 overbound by a mean 7% (0.9 eV). Removal energies haven't been checked against measurements, and aren't etch rates. They can jump by several eV between coverages, with how well the hole heals. Of about 1,600 whose remaining atoms another calculation also reached, a fifth were over 10% lower with the rest in its lowest known form. RPBE's removal energies can be far below the others'. In one test each on Si, TiN and HfO₂, relaxing the slabs in RPBE at its own volume raised them by 1, 5 and 19% (up to 0.65 eV), which closed under a fifth of that difference. A second search, twice as hard and from another seed, ended over 0.05 eV a cell above or below the first in 3 of 78 plain overlayers, and in 33 of 76 rebuilt layers. Those 33 differed by a median 3% of the mean reaction energy (0.04 eV), and four by over 10%. On the same structures and one k-point, VASP differed from our DFT code by a mean 0.7% in both 173 reaction energies (0.01 eV) and 100 removal energies (0.03 eV).", "lowest_structure_in_r²SCAN+rVV10": "The added atoms lie on the surface, and break none of its back bonds.", "reaction_energies_eV (negative is downhill)": [{"reaction": "O(surface) + H₂S(g) → S(surface) + H₂O(g)", "mean_from_the_starting_surface": {"r²SCAN+rVV10": -0.47, "RPBE": -0.28, "rev-vdW-DF2": -0.36, "HSE06": -0.55}, "methods_on_its_sign": "they agree"}, {"reaction": "O(surface) + 1/2 S₂(g) → S(surface) + 1/2 O₂(g)", "mean_from_the_starting_surface": {"r²SCAN+rVV10": 1.19, "RPBE": 1.32, "rev-vdW-DF2": 1.3, "HSE06": 1.12}, "methods_on_its_sign": "they agree"}], "the_modified_layer": {"about": "All in r²SCAN+rVV10, as means over each group. For the surface's own atoms, two numbers are the values before and after the modification. Bonds are judged by distance. A back bond joins two of the starting surface's atoms, other than H and terminal groups, and counts as broken once it's 25% longer or another atom has gone into it. ICOHP (more negative for a stronger covalent bond, and not a bond energy) and the bond order ICOBI come from our DFT code's own, still provisional projection, and compare only between bonds of the same elements. Bader's charges are left out where their basins are in doubt. Löwdin's depend on the projection, and show only trends.", "added_atoms": [{"atoms": "1 S, bonded to 3 Zr", "height_over_those_Å": 1.4, "Bader_charge_e": -1.22, "Löwdin_charge_e": -0.6, "S–Zr": {"length_Å": 2.638, "range_Å": [2.55, 2.7], "ICOHP_eV": -3.38, "ICOBI": 0.63}}], "lowest_and_highest_added_atom_over_the_starting_top_Å": [0.26, 0.26], "mean_distance_to_the_nearest_like_added_atom_Å": {"S": 11.97}, "the_surface's_atoms": [{"atoms": "3 Zr, bonded to 1 S of the added atoms", "rise_Å": 0.03, "Bader_charge_e": [2.65, 2.59], "change_of_Löwdin_charge_e": -0.1, "back_bonds_an_atom": {"before": 6.0, "kept": 5.0, "lost_in_the_exchange": 1.0}, "kept_back_bonds": {"to": "O", "length_Å": [2.123, 2.114], "ICOHP_eV": [-4.44, -4.51], "ICOBI": [0.604, 0.612]}}], "broken_back_bonds_in_the_cell": 0}, "levels_eV": {"about": "The edges are the highest filled and lowest empty levels on the mesh, from the vacuum over the top face. The whole slab's are often states of its untreated back, so the upper half's take only levels with a third or more of their weight above about the starting slab's middle, and can jump by 1 eV or more as a level crosses that share. They are a thin slab's, which may be surface states, and aren't the bulk's ionisation energy or electron affinity.", "edges": {"r²SCAN+rVV10": {"before": {"whole_slab": [-6.85, -2.73], "upper_half": [-6.86, -2.73]}, "after": {"whole_slab": [-6.9, -3.02], "upper_half": [-6.9, -3.02]}}, "HSE06": {"before": {"whole_slab": [-7.54, -2.34], "upper_half": [-7.55, -2.34]}, "after": {"whole_slab": [-7.43, -2.63], "upper_half": [-7.43, -2.63]}}}, "rise_of_the_vacuum_level_over_the_held_atoms'_potential": {"r²SCAN+rVV10": 0.27, "RPBE": 0.27, "rev-vdW-DF2": 0.25, "HSE06": 0.28}}, "other_structures": {"others_that_r²SCAN+rVV10_relaxed_to_within_0.01_to_0.2_eV_a_cell": 0, "some_with_other_sites_or_bonds (which needn't be the next lowest)": [{"r²SCAN+rVV10_energy_above_this_one_eV_a_cell": 1.17, "added_atoms": "1 S bonded to 3 Zr. Broken bonds of the surface's own: 1. New ones: 2."}]}, "structure": {"about": "Relaxed in r²SCAN+rVV10, in Cartesian Å, and without its 63 deepest atoms.", "cell": [[11.97, 0.0, 0.0], [-4.981, 11.115, 0.0], [0.0, 0.0, 28.0]], "added": ["S 9.47 1.68 11.07"], "others": ["O 6.67 6.34 10.81", "O 1.00 10.10 10.79", "O 0.42 2.76 10.79", "O 3.98 9.09 10.36", "O 3.28 1.76 10.35", "O -2.33 5.51 10.34", "O 3.90 5.38 10.28", "O -1.74 9.09 10.27", "O 0.13 5.32 9.95", "Zr -1.14 3.67 9.93", "Zr 5.13 7.21 9.91", "Zr -0.54 10.97 9.90", "O 5.71 1.56 9.89", "O 6.45 8.91 9.88", "O 0.23 0.15 9.69", "Zr 5.21 10.60 9.68", "Zr 4.46 3.31 9.64", "Zr -1.14 7.06 9.64", "O 0.90 7.62 9.59", "O 6.49 3.90 9.58", "Zr 7.59 2.09 9.41", "Zr 1.41 1.85 9.38", "Zr 2.10 9.28 9.38", "Zr 7.77 5.55 9.37", "Zr -3.61 9.48 9.37", "Zr 2.04 5.80 9.36", "O 8.18 0.09 8.89", "O -3.19 7.48 8.85", "O 2.46 3.78 8.85", "O 8.92 3.60 8.70", "O -2.39 11.05 8.64", "O 3.27 7.34 8.64", "O -0.28 2.80 8.32", "O 6.08 6.51 8.31", "O 0.42 10.27 8.30", "O 5.24 10.33 7.67", "O -1.09 6.65 7.67", "O 4.54 2.93 7.66", "O -4.00 9.40 7.29", "O 7.29 1.97 7.29", "O 1.64 5.69 7.29", "O 2.45 9.31 7.09", "O 8.11 5.58 7.08", "O 1.77 1.90 7.07"]}, "run_times": ["r²SCAN+rVV10 relaxation of the starting surface in our DFT code, with other functionals' single points (108 atoms): 527 s on 16 vCPUs (AMD EPYC).", "r²SCAN+rVV10 relaxations of a gas in our DFT code, with other functionals' single points, 4 runs (2 to 3 atoms): 143 to 800 s each on 8 vCPUs (AMD EPYC).", "relaxations with the treatment undone, on the learned potential PET-MAD-S (1.6): 464 s on 16 vCPUs (Intel Xeon).", "HSE06 single points in our DFT code, from r²SCAN+rVV10's states (108 atoms): 49 s on one H200.", "basin hopping on the learned potentials PET-MAD-XS and PET-MAD-S (1.6), 2 runs (108 atoms): 904 to 1,043 s each on 16 vCPUs (Intel Xeon).", "r²SCAN+rVV10 relaxations of a coverage's candidates in our DFT code, with other functionals' single points (108 atoms): 1,894 s on 16 vCPUs (Intel Xeon).", "relaxations with a learned potential, and not DFT (108 atoms): 1 s on one shared H100.", "HSE06 single points in our DFT code, from r²SCAN+rVV10's states (108 atoms): 1,361 s on 32 vCPUs (AMD EPYC 9755)."]}